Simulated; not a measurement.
{"step": "MoF4* → MoF3* + F*", "face": "tetragonal MoSi₂(112)", "about": "Part of a network of reactions for the thermal atomic layer deposition of MoSi2 on itself. The slab was cut from the crystal at rev-vdW-DF2's lattice (a = 3.215, c = 7.867 Å), and is 8.3 Å thick, with its lowest 57% of atoms held and Si outermost. In rev-vdW-DF2 it had the lowest surface energy of 19 endings of 9 low-index faces that aren't polar, each in its smallest cell, at chemical potentials midway between those of the film's equilibria with its two neighbouring solids. In rev-vdW-DF2's tests of this slab with Cl, CO and an adatom, a finer k-mesh than the energies' moved an energy of adsorption by up to 0.02 eV (1.8%), a wider cell (where the site was the same) by 0.03 eV (2.3%), and more held layers by 0.09 eV (7.4%), where the percentages are of those energies' mean size. Its outer atoms shift off their symmetric places, in patterns that lie within 0.02 eV a cell of one another. The film is taken to be this form of the crystal, though it may grow in another, or be amorphous.", "method": "Plane-wave PAW DFT in our DFT code. rev-vdW-DF2 made the structures and vibrations, from starts that learned potentials proposed, and r²SCAN+rVV10, optB88-vdW and RPBE are single points on those structures. optB88-vdW is close kin to rev-vdW-DF2, so their agreement shows little, and RPBE has no dispersion, so it binds large fragments too weakly. A star marks what is adsorbed. Each fragment is alone in its cell on a clean face, where a film that grows is crowded and rough. Energies are electronic, with no zero-point energy unless they say so. The slab is Mo24Si60, with its lowest 48 atoms held, in a cell of 1.24 nm² by 25 Å, with a dipole correction. Its k-mesh is 2×2 shifted for structures and 3×3 for energies, which are extrapolated from a Gaussian smearing of 0.2 eV. Each energy had a search for lower electronic states. rev-vdW-DF2's also tested for a magnet, and the other methods have spin only where it found one. Wavenumbers are with the slab held still, so by the reduced mass the stretch of a bond to one of its atoms is too low, by up to about half where that atom is much the lighter. Reactants and products are each at their lowest found, and apart, from runs that aren't among those timed here. Atoms count as bonded within 1.22 times the sum of their covalent radii plus 0.1 Å, and hollows of different stacking aren't told apart.", "search": "The learned potential PET-MAD began 18 scans and 40 guesses with the bonds half made, and refined the lowest, which it also tried at 24 other places. Another learned potential climbed from 32 copies of the lowest tops. DFT tried 3 of the lowest paths, and a lower one may exist. Moves between sites and conformers are taken to be faster than the step. One calculator jumped between all these structures, which is the likely cause of any warning on its trajectory's energy.", "known_errors": ["Against 15 barriers of small molecules on Ru, Rh, Ir and NiAl, derived from measurements (three are those of functionals that match molecular beams, one of them RPBE), the mean absolute error was 0.41 eV (46% of the mean size) in rev-vdW-DF2, 0.50 (55%) in r²SCAN+rVV10, 0.35 (39%) in optB88-vdW and 0.16 (18%) in RPBE. On average rev-vdW-DF2 put the 7 from the gas 0.56 eV (77%) too low, the 5 splittings on the surface 0.29 eV (31%) too low and the 3 recombinations 0.28 eV (22%) too high. In rev-vdW-DF2, 29 differences between them of over 0.2 eV (0.87 on average) were 58% off, and 86% had the right sign. So rev-vdW-DF2 missed our pass mark (0.2 eV and 25%, with differences under 50% off and 85% right in sign). RPBE met it. Trends between faces are barely tested. No measured case had a halogen, a precursor or a large ligand, or was on Mo or a silicide.", "In all 26 whole reactions that were checked against tabulated enthalpies (of metal halides, carbonyls and RuO₄), all four methods put the way from the gaseous precursor to the film too far uphill, by a mean 1.6 to 1.9 eV a molecule (47% to 57% of the mean size). Their spread doesn't show this error, and how it's shared among the steps is unknown.", "A random 162 steps were searched again on PET-MAD alone, about three times as hard and from another seed. In rev-vdW-DF2 its top was over 0.1 eV lower (about 14% of a typical barrier) in 24, and that much higher in 11. Only 10 of the lower ones were converged saddles that lead to the products, and those were at most 0.5 eV lower.", "As a test of the program alone, VASP made r²SCAN+rVV10 single points on the same structures for 1099 steps of smaller fragments without spin. Its barriers differed from our DFT code's by a mean 0.004 eV (0.6% of their mean size), and by at most 0.03."], "outcome": "The top is a saddle that was converged on DFT's forces, with a negative curvature along its mode. DFT relaxations from its two sides gave the structures before and after it. Those could stop at 0.05 eV/Å, so either may be a shelf and no true minimum. The saddle's mode hardly changes the reacting Mo–F distance, so it's mainly another motion, such as a turn, a slide or an approach to the slab.", "top_above_the_reactants_eV": {"rev-vdW-DF2": 0.09, "r²SCAN+rVV10": 0.23, "optB88-vdW": 0.1, "RPBE": 0.24, "range": "0.15 eV, 91% of their mean size (0.14 eV without RPBE)"}, "reaction_energy_eV": {"rev-vdW-DF2": -1.14, "r²SCAN+rVV10": -0.86, "optB88-vdW": -1.03, "RPBE": -1.03, "range": "0.28 eV, 28% of their mean size (0.28 eV without RPBE)", "signs": "agree"}, "rates": {"about": "By transition-state theory, at kT/h over the highest in free energy of the top and the two sides, with no tunnelling, diffusion or count of equivalent paths. Where two fragments meet, a constant is per site, and is to be multiplied by both coverages. The adsorbate's atoms vibrate harmonically on a rigid slab, with imaginary modes and those under 50 cm⁻¹ raised to that, which understates the entropy of what is loosely bound.", "°C": [200, 300, 400], "forward": {"rev-vdW-DF2_zero_point_change_to_the_top_eV": -0.01, "rev-vdW-DF2_prefactor_over_the_top_at_300_°C_per_s": "1.9e+12", "log10_rate_constant_per_s": {"rev-vdW-DF2": [11.4, 11.6, 11.7], "r²SCAN+rVV10": [9.9, 10.3, 10.6], "optB88-vdW": [11.3, 11.5, 11.6], "RPBE": [9.8, 10.3, 10.6], "range": [1.6, 1.3, 1.1], "range_without_RPBE": [1.5, 1.3, 1.1]}}, "backward": {"rev-vdW-DF2_zero_point_change_to_the_top_eV": -0.02, "rev-vdW-DF2_prefactor_over_the_top_at_300_°C_per_s": "1.0e+13", "log10_rate_constant_per_s": {"rev-vdW-DF2": [0.1, 2.4, 4.0], "r²SCAN+rVV10": [1.5, 3.5, 4.9], "optB88-vdW": [1.0, 3.2, 4.6], "RPBE": [-0.3, 2.0, 3.7], "range": [1.8, 1.5, 1.2], "range_without_RPBE": [1.4, 1.1, 0.9]}}}, "in_rev-vdW-DF2": {"apart": {"MoF4*": "Mo to 1 Mo and 2 Si; F to 1 Si (×2)", "MoF3*": "Mo to 2 Mo and 5 Si; F to 1 Si (×2)", "F*": "F to 1 Si"}, "along_the_path": {"before": {"eV_against_the_top_on_the_structures_mesh": -0.07, "parting_Mo1–F4_Å": 2.17, "bonded": "Mo to 1 Mo and 2 Si; F to 1 Si (×2)"}, "top": {"eV_against_the_top_on_the_structures_mesh": 0.0, "parting_Mo1–F4_Å": 2.27, "bonded": "Mo to 1 Mo and 3 Si; F to 1 Si (×2)"}, "after": {"eV_against_the_top_on_the_structures_mesh": -0.19, "parting_Mo1–F4_Å": 2.93, "bonded": "Mo to 1 Mo and 3 Si; F to 1 Si (×2)"}}, "at_the_top": {"bonds_to_the_slab_Å": {"Mo1–Mo(s)": [2.55], "Mo1–Si(s)": [2.81, 2.87, 2.92], "F2–Si(s)": [1.76], "F4–Si(s)": [1.7]}, "own_bonds_Å": {"Mo1–F2": 2.15, "Mo1–F3": 1.89, "Mo1–F4": 2.27, "Mo1–F5": 1.89}, "bader_charge_e": -1.33, "bader_charges_e": {"Mo1": 1.57, "F2": -0.82, "F3": -0.62, "F4": -0.83, "F5": -0.61}, "work_function_eV": {"clean": 4.58, "with_it": 4.95}, "d_band_centre_of_the_bonded_atoms_when_clean_eV": -0.28, "moment_of_the_cell_μB": 1.16, "largest_move_of_a_slab_atom_Å": 0.32, "wavenumbers_cm-1": "123i 58 86 95 118 142 150 220 231 252 316 423 499 573 622", "structure_Å": "Mo1 0.00 0.00 1.45; F2 1.74 1.24 1.68; F3 -1.67 0.67 2.03; F4 -1.27 -1.87 1.70; F5 1.18 -1.09 2.44; Mo(s) 0.22 -0.37 -1.06; Si(s) -0.61 2.04 -0.39; Si(s) 2.33 1.05 0.03; Si(s) -1.19 -2.19 0.03"}}, "run_times": ["a search for a fragment's poses with the learned potential PET-MAD (89 atoms): 461 s on 16 vCPUs (AMD EPYC).", "a search for a step's saddles with the learned potential PET-MAD (89 atoms): 727 s on 16 vCPUs (AMD EPYC).", "rev-vdW-DF2 search for a saddle and its ends in our DFT code, with the learned potential PET-MAD choosing the steps, 2 runs (89 atoms): 411 to 1,309 s each on 16 vCPUs (AMD EPYC).", "rev-vdW-DF2 relaxation of a slab in our DFT code (84 atoms): 23 s on 16 vCPUs (AMD EPYC).", "rev-vdW-DF2 single point on a slab in our DFT code, with a search for lower electronic states, 3 runs (84 to 89 atoms): 16 to 186 s each on 16 vCPUs (AMD EPYC).", "r²SCAN+rVV10 single point on a slab in our DFT code, with a search for lower electronic states, 2 runs (84 to 89 atoms): 92 to 209 s each on 16 vCPUs (AMD EPYC).", "optB88-vdW single point on a slab in our DFT code, with a search for lower electronic states, 2 runs (84 to 89 atoms): 29 to 141 s each on 16 vCPUs (AMD EPYC).", "RPBE single point on a slab in our DFT code, with a search for lower electronic states, 2 runs (84 to 89 atoms): 41 to 141 s each on 16 vCPUs (AMD EPYC).", "searches for saddles and their ends with a learned potential, and not DFT (89 atoms): 34 s on one shared H100.", "rev-vdW-DF2 force constants of an adsorbate by finite differences in our DFT code (89 atoms): 472 s on 16 vCPUs (AMD EPYC)."]}